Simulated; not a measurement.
{"formula": "CeSF", "space_group": "P4/nmm", "property": "a calculation that gave no result", "of": {"calculation": "the electrons' response", "settings": {"functional": "hse06"}}, "method": {"name": "the electrons' response in HSE06, for the crystal as relaxed in r²SCAN", "program": "dft"}, "notes": ["The remaining notes are on the crystal's structure and ground state.", "r²SCAN leaves the 4f electron of trivalent Ce at the Fermi level, which can make an insulator a metal. A partly filled 4f shell has several states in r²SCAN, and a calculation can end in one that is up to 0.1 eV per atom above the lowest.", "Beside the open 4f shell of trivalent Ce, Eu or Yb, the gap in r²SCAN usually opens at the 4f levels, and was 4 to 8 times too narrow in our tests on five oxides.", "r²SCAN can choose the wrong magnetic order, or give one to a crystal that really has none."], "caution": "The crystal's structure or ground state is in some doubt; see the notes after the results.", "structure": {"origin_choice": 2, "cell": {"a": 3.993, "c": 6.96}, "sites": [["Ce", "2c", 0.25, 0.25, 0.2303], ["S", "2c", 0.25, 0.25, 0.6501], ["F", "2a", 0.75, 0.25, 0]], "relaxed_in": "r²SCAN", "starting_structure": "a measured one from the Crystallography Open Database"}, "ground_state": {"method": "r²SCAN", "program": "dft", "energy_above_hull_meV_per_atom": 0, "magnetic_order": "ferromagnetic", "kind_of_order_is_decided_in_this_method": false}, "notes_on_the_results": {"notes": ["The hybrid's run starts from a semilocal one with whole bands filled, and that did not reach self-consistency, as can happen where it has no gap.", "The remaining notes are on the crystal's structure and ground state.", "The magnetic order is undecided, since the lowest states are too close to rank with confidence.", "The gap depends on the order: in r²SCAN and on the same k-points, another state, with opposed spins and no net moment, has a gap that is 0.11 eV wider.", "A distortion to a lower symmetry strains the crystal by up to 0.3%, which is averaged out in the structure that is given."]}, "run_times": {"this_calculation": ["HSE06 single point (6 atoms, 64 k-points, spin-polarised): 78 s on 16 vCPUs (AMD EPYC).", "HSE06 DFPT permittivity and Born charges with their ground state, with its SCF unconverged, 2 runs (6 atoms, 64 k-points, spin-polarised): 20 to 30 s each on 16 vCPUs (AMD EPYC).", "Together these used 34 vCPU-minutes."]}}